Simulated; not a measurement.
{"formula": "Ti6CSb2", "space_group": "I4/mmm", "property": "magnetic ground state among collinear orders", "method": {"name": "r²SCAN", "program": "dft", "known_error": "On metals with no moment on V to Ni or in an f shell in our tests, it told rightly whether a magnet has a net moment or is an antiferromagnet in 4 of 7, gave moments to 7 of 18 that have no magnetic order, and made weak magnets' moments several times too large. Its competing phases and elements may have used any of our builds. Put on one zero, their energies agreed within 0.13 meV per atom in nine of ten, but about one magnetic run in fifty ended in another state."}, "notes": ["The moments are spins alone, and a site's is that within a sphere whose radius is about 0.4 of its atom's shortest bond.", "A label such as Ti1 counts that element's sites, in the structure's order.", "The values with spin–orbit coupling rest on a further run, with no atom moved and the spins started along c. All the others leave it out."], "caution": "Some of these results are doubtful; see the notes after them.", "values": {"magnetic_order": "antiferromagnetic", "kind_of_order_is_decided_in_this_method": true, "net_moment_μB_per_formula_unit": 0.0, "site_moments_μB": {"Ti1": [0.17, -0.17], "Ti2": [0.46, -0.46, 0.26, -0.26]}, "with_spin_orbit": {"sizes_of_spin_moments_μB": {"Ti": {"from": 0.18, "to": 0.46}}}, "without_it_on_the_same_k_points": {"sizes_of_spin_moments_μB": {"Ti": {"from": 0.18, "to": 0.46}}}, "list_of_orders": [{"order": "spins opposed in all of the Ti1–Ti2 pairs at 2.92 Å and none of the Ti2–Ti2 pairs at 2.99 Å", "energy_meV_per_magnetic_atom": -7.2}, {"order": "spins opposed in half of the Ti2–Ti2 pairs at 2.99 Å (0.3 μB on only 2/3 of the Ti)", "energy_meV_per_magnetic_atom": -4.5}, {"order": "spins opposed in all of the Ti2–Ti2 pairs at 2.99 Å (0.3 μB on only 2/3 of the Ti)", "energy_meV_per_magnetic_atom": -4.1}, {"order": "parallel spins (0.2 μB on only 2/3 of the Ti)", "energy_meV_per_magnetic_atom": 0}]}, "structure": {"cell": {"a": 5.805, "c": 8.679}, "sites": [["Ti", "4e", 0, 0, 0.246], ["Ti", "8h", 0.2596, 0.2596, 0], ["C", "2a", 0, 0, 0], ["Sb", "4d", 0, 0.5, 0.25]], "relaxed_in": "r²SCAN", "starting_structure": "a calculated one from the Alexandria database"}, "ground_state": {"method": "r²SCAN", "program": "dft", "energy_above_hull_meV_per_atom": 74}, "notes_on_the_results": {"notes": ["By their coarse meshes of k-points, the list's energies can be several meV off.", "Spins are parallel out to 2.79 Å, and opposed in all of the Ti2–Ti2 pairs at 3.01 Å and in none at 3.95 Å. That leaves out the Ti atoms with smaller moments. DFT often gives a metal weak moments that the real one lacks, so this one's may not be real.", "This is the lowest state found from 13 collinear starts. The list's distances and energies, per magnetic atom, are from rougher runs with fewer k-points, on the structure relaxed from parallel spins. The order that ends lowest has all of Ti1–Ti2 at 2.92 Å and all of Ti2–Ti2 at 2.99 Å opposed. With the two compared states relaxed and with the full k-points, this state lies 9.9 meV per magnetic atom below parallel spins. The order that is lowest in the list ends 1.2 meV per magnetic atom above this one. The list leaves out the state without moments, which lies at +8.1. The atoms that count as magnetic here are 2/3 of the Ti.", "In its magnetic order, a distortion strains the crystal by up to 3.0% and shifts atoms by up to 0.06 Å, which is averaged out in the structure that is given."]}}